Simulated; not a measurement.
{"subject": "A step of wet etching: the Sn–O bond of Sn(OH)₃–OIn(OH)₂(H₂O), attacked in water by H₃PO₄, with 3 further water molecules", "context": "The cluster is a free molecule that stands for one site of an oxide of In, Ga, Zn or Sn, such as IGZO or ITO, with no lattice to hold it. A metal starts with at most four neighbours here, fewer than it has in many solids, and so may react far more easily than its film. Its levels include its uptake of water, which is taken to be fast, so they aren't like for like with a nonmetal's. It can take up only the case's own few waters, which it shares with any second metal, so it may still have too few. The etchant is met in hot phosphoric acid. Clusters and etchants are crossed systematically, so this needn't be a workable etch, and one step's rate isn't a film's etch rate.", "cluster_smiles": "[OH][In]([OH])(<-[OH2])[O:2][Sn:1]([OH])([OH])[OH]", "etchant_smiles": "[OH:3]P(O)(O)=O", "numbered_atoms": "1 is the centre, 2 leaves it, and 3 or an atom like it attacks. Protons on N, O, S and halogens are free to move, so the names are of the starting forms.", "total_charge": 0, "method": {"search": "A learned potential (OrbMol-v2), with a correction for the solvent that we fitted to DFT, searched at random for the complexes, intermediates and saddles, with protons passing directly or by way of the other molecules. It kept only paths on which the named etchant breaks the named bond, though a water may bind the centre too, and which leave the cluster's other bonds whole. So an attack by another of the molecules, on another bond or on a capping group may be faster. It also left out structures with a further bridge to a metal, which can be much lower. Most of that search ran on a quicker network that we taught to copy the potential, which then refined the lowest. A second search tried more of the waters on each metal, and other ways of sharing them and their protons, at the minima and saddles of the likelier paths, and a third did so again at those that then seemed to decide the barrier. DFT converged those that seemed clearly lower, and ωB97M-V chose among them. B3LYP-D4 binds each of a metal's ligands about 10 kJ/mol more weakly than ωB97M-V. That, and its liking for H₃O⁺, were then allowed for in choosing those forms, the paths and the side wells. All structures are closed shells, so no path by way of radicals, or of the solid's own electrons and holes, was searched.", "structures_and_vibrations": "B3LYP-D4 in PySCF, in a C-PCM continuum of water with SMD's radii (but at least 2 Å for metals), then converged the lowest candidates, followed each saddle downhill to both its ends by relaxations in short steps, and gave the vibrations, by differences of its forces. Its basis is def2-SVP on H to F, and def2-TZVP on heavier atoms without the main groups' f functions, with diffuse functions on N, chalcogens and halogens. Every structure, vibration and energy here is from DFT or beyond. ", "energies": "Final energies are single points by PySCF, in the def2-TZVPD basis with density fitting, in SMD's continuum of water at 25 °C, with SMD18's radii for Br and I and at least 2 Å for each metal. Elements past Kr have def2's scalar-relativistic core potentials, and there is no other relativity, no spin–orbit coupling and no counterpoise correction. The second continuum is C-PCM, with 1.2 times the van der Waals radii (1.32 Å for H, and at least 2.4 Å for metals) and no surface tensions. The values in a vacuum are on the same structures. There most ions with two or more negative charges don't bind their last electrons, which only the basis holds in. CCSD(T) is a composite estimate of its basis limit in a vacuum, with ωB97M-V's solvation energy added: Hartree–Fock in quadruple zeta, MP2's correlation extrapolated from triple and quadruple zeta (both by PySCF), and Psi4's DLPNO-CCSD(T) less its local MP2 in triple zeta, with its normal cut-offs, but for a tight one on pairs and looser ones on triples. The bases are jun-cc-pV(n+d)Z for H, B to F and Al to Cl, cc-pwCVnZ for the d block, and aug-cc-pwCVnZ less its highest diffuse shell for the heavier p block, with core potentials from Cu on. The d block's outer cores and the heavier p block's d shells are correlated, and other cores are frozen. On 14 small reactions of ours, the local approximation was 0.014 eV (0.6% of their mean size) from canonical CCSD(T) on average, and at most 0.04 eV (3%), and bound every complex a little too weakly.", "charges_and_bond_orders": "Charges, Wiberg's bond orders (both in intrinsic atomic orbitals) and frontier levels are ωB97M-V's in SMD. Atoms are numbered by their lines in that point's own structure, and angles are in degrees.", "free_energies": "A free energy adds to each method's energy the zero-point and thermal terms of a rigid rotor and harmonic oscillator, with Grimme's free-rotor entropy for soft modes, at 1 mol/L. Each state is the lowest arrangement that was found for it, with no symmetry number or entropy of conformers, so values are for one bond. Changes of conformer and of hydrogen bonds, the moves of protons away from an intermediate's centre or within the reactants' and products' complexes, and a metal's uptake of water are all taken to be fast.", "barriers_and_rates": "The barrier is the largest rise in free energy along the path, from the separate reactants, their complex, or any intermediate that is reached before that rise's top. B3LYP-D4, with estimated thermal terms, judges which minima off the path are so reached. But where such a minimum seemed deep enough to raise the barrier, and its way in lay within about 30 kJ/mol of that top, ωB97M-V at 25 °C settles it for all methods. Every method's barrier is along the path that is lowest by ωB97M-V, which needn't be its own lowest. Rates are Eyring's, with no tunnelling or recrossing. The continuum is that of pure water at 25 °C at every temperature, which is a rough stand-in for a hot or concentrated bath, and its own entropy is counted in the energy. Bringing molecules together costs a gas's entropy here, so a barrier from the separate reactants probably grows too fast with temperature, by roughly 15 kJ/mol in 100 K, and these rates give no reliable activation energy."}, "known_errors": "These calculations missed their check against measurements, in every method. On 31 measured rates of molecules in water, ωB97M-V's barriers are 13 kJ/mol (17%) off on average, which is over a hundredfold in rate. It orders 49 of 53 clearly different pairs of molecules' rates rightly, but its differences are about as far off as the measured ones are large. Against 19 etch rates of Si, Ge and their compounds, each taken as one site's barrier, it's 27 kJ/mol (30%) off, and orders only 16 of 21 clear pairs rightly, so it doesn't predict selectivities. Its 22 activation energies are 30 kJ/mol (51%) too low on average. No molecule tested an oxidation, fluoride's attack on Si, or any bond of Si or Ge but Si–O, and nothing tested HfO₂, ZrO₂, a low-k film or any III–V compound but AlN. For metals, ωB97M-V's barriers are 15 kJ/mol (29%) too low on average for eight exchanges on dissolved Al and Ga. Against nine etch rates of metals' oxides they are 44 (54%) too low, and order only 8 of 14 clear pairs rightly. In our own tests, three new searches in place of the one, with an earlier and less thorough way of following them up, moved 102 barriers by 4 kJ/mol (6%) on average, 13 of them by over 10, and by at most 26. Converging and vibrating the structures again in a triple-zeta basis on every atom moved 21 smaller cases' barriers by 1.2 kJ/mol (1.4%) on average, and by at most 4. The forces leave out the grid's response. Adding it, on a finer grid, moved 34 structures' free energies by 0.3 kJ/mol on average (0.4% of a typical barrier), and by at most 3.", "separate_reactants": {"about": "The zero of every level is the cluster alone at 1 mol/L, and the etchant together with its waters at 1 mol/L, each in the continuum. Its metal has taken up no more water there, so the other levels include any that it then binds.", "cluster": {"centre": "Sn6", "centre's_charge": 2.01, "centre's_neighbours": [{"atoms": "Sn6–O5", "group": "O(In), which leaves", "length_ang": 1.942, "bond_order": 0.81, "charge": -1.06, "hydrogen_bonds_accepted": 0}, {"atoms": "Sn6–O7", "group": "OH", "length_ang": 1.983, "bond_order": 0.7, "charge": -0.92, "hydrogen_bonds_accepted": 0, "angle_from_the_leaving_atom": 117}, {"atoms": "Sn6–O8", "group": "OH", "length_ang": 1.983, "bond_order": 0.7, "charge": -0.92, "hydrogen_bonds_accepted": 0, "angle_from_the_leaving_atom": 115}, {"atoms": "Sn6–O9", "group": "OH", "length_ang": 2.014, "bond_order": 0.6, "charge": -0.88, "hydrogen_bonds_accepted": 1, "angle_from_the_leaving_atom": 105}], "highest_filled_eV": -10.721, "lowest_empty_eV": -0.364}, "etchant_with_its_waters": {"molecules": "H₃PO₄ + 3 H₂O", "highest_filled_eV": -11.023, "imaginary_modes_counted_as_real_per_cm": ["14i"]}}, "mechanism": "binding first: the metal takes a new group, beside its waters or in place of one, and the bond breaks afterwards", "lowest_path_found": [{"point": "the reactants' complex", "molecules": "InSnH₁₄O₁₀⁺ + H₂PO₄⁻", "free_energy_at_25_C_kJ_per_mol": {"ωB97M-V": -112.1, "PBE0-D3(BJ)": -102.1, "r²SCAN-D4": -122.5, "LC-ωPBE-D3(BJ)": -109.2, "ωB97M-V in C-PCM": -111.9}, "energy_without_thermal_terms_by_ωB97M-V_kJ_per_mol": -205.0, "centre": "Sn6", "centre's_charge": 1.99, "centre's_neighbours": [{"atoms": "Sn6–O5", "group": "OH(In), which leaves", "length_ang": 2.092, "bond_order": 0.47, "charge": -0.88, "hydrogen_bonds_accepted": 0}, {"atoms": "Sn6–O7", "group": "OH", "length_ang": 2.029, "bond_order": 0.62, "charge": -0.95, "hydrogen_bonds_accepted": 0, "angle_from_the_leaving_atom": 175}, {"atoms": "Sn6–O8", "group": "OH", "length_ang": 2.016, "bond_order": 0.61, "charge": -0.87, "hydrogen_bonds_accepted": 1, "angle_from_the_leaving_atom": 85}, {"atoms": "Sn6–O9", "group": "OH", "length_ang": 2.041, "bond_order": 0.54, "charge": -0.84, "hydrogen_bonds_accepted": 2, "angle_from_the_leaving_atom": 86}, {"atoms": "Sn6–O17", "group": "OH", "length_ang": 2.02, "bond_order": 0.6, "charge": -0.88, "hydrogen_bonds_accepted": 1, "angle_from_the_leaving_atom": 87}]}, {"point": "saddle 1", "what": "Between the two ends of its descents, Sn6–O12 forms.", "unstable_mode_per_cm": "54i", "that_mode_mostly_changes": ["Sn6–O12"], "free_energy_at_25_C_kJ_per_mol": {"ωB97M-V": -88.2, "PBE0-D3(BJ)": -73.2, "r²SCAN-D4": -97.8, "LC-ωPBE-D3(BJ)": -82.3, "ωB97M-V in C-PCM": -88.9}, "energy_without_thermal_terms_by_ωB97M-V_kJ_per_mol": -181.8, "centre": "Sn6", "centre's_charge": 1.97, "centre's_neighbours": [{"atoms": "Sn6–O5", "group": "OH(In), which leaves", "length_ang": 2.064, "bond_order": 0.48, "charge": -0.88, "hydrogen_bonds_accepted": 0}, {"atoms": "Sn6–O7", "group": "OH", "length_ang": 2.081, "bond_order": 0.49, "charge": -0.84, "hydrogen_bonds_accepted": 2, "angle_from_the_leaving_atom": 86}, {"atoms": "Sn6–O8", "group": "OH", "length_ang": 2.025, "bond_order": 0.62, "charge": -0.95, "hydrogen_bonds_accepted": 0, "angle_from_the_leaving_atom": 94}, {"atoms": "Sn6–O9", "group": "OH", "length_ang": 2.023, "bond_order": 0.6, "charge": -0.89, "hydrogen_bonds_accepted": 1, "angle_from_the_leaving_atom": 99}, {"atoms": "Sn6–O12", "group": "O(P)", "length_ang": 3.102, "bond_order": 0.06, "charge": -1.08, "hydrogen_bonds_accepted": 1, "angle_from_the_leaving_atom": 56}, {"atoms": "Sn6–O17", "group": "OH", "length_ang": 2.029, "bond_order": 0.61, "charge": -0.88, "hydrogen_bonds_accepted": 1, "angle_from_the_leaving_atom": 134}]}, {"point": "intermediate 1", "what": "an intermediate with the bond whole, and a new group other than water on the metal", "molecules": "InSnH₁₆PO₁₄", "free_energy_at_25_C_kJ_per_mol": {"ωB97M-V": -145.8, "PBE0-D3(BJ)": -123.6, "r²SCAN-D4": -152.7, "LC-ωPBE-D3(BJ)": -139.8, "ωB97M-V in C-PCM": -154.8}, "energy_without_thermal_terms_by_ωB97M-V_kJ_per_mol": -240.6, "centre": "Sn6", "centre's_charge": 1.95, "centre's_neighbours": [{"atoms": "Sn6–O5", "group": "OH(In), which leaves", "length_ang": 2.116, "bond_order": 0.43, "charge": -0.87, "hydrogen_bonds_accepted": 0}, {"atoms": "Sn6–O3", "group": "OH₂", "length_ang": 2.254, "bond_order": 0.3, "charge": -0.73, "hydrogen_bonds_accepted": 0, "angle_from_the_leaving_atom": 84}, {"atoms": "Sn6–O7", "group": "OH", "length_ang": 2.066, "bond_order": 0.5, "charge": -0.87, "hydrogen_bonds_accepted": 2, "angle_from_the_leaving_atom": 86}, {"atoms": "Sn6–O8", "group": "OH", "length_ang": 2.023, "bond_order": 0.61, "charge": -0.96, "hydrogen_bonds_accepted": 0, "angle_from_the_leaving_atom": 176}, {"atoms": "Sn6–O9", "group": "OH", "length_ang": 2.027, "bond_order": 0.6, "charge": -0.96, "hydrogen_bonds_accepted": 0, "angle_from_the_leaving_atom": 90}, {"atoms": "Sn6–O13", "group": "O(P)", "length_ang": 2.094, "bond_order": 0.45, "charge": -1.02, "hydrogen_bonds_accepted": 0, "angle_from_the_leaving_atom": 90}]}, {"point": "saddle 2", "what": "Between the two ends of its descents, H25 moves from O10 to O5.", "unstable_mode_per_cm": "402i", "that_mode_mostly_changes": ["O10–H25", "O5–H25"], "free_energy_at_25_C_kJ_per_mol": {"ωB97M-V": -108.8, "PBE0-D3(BJ)": -93.6, "r²SCAN-D4": -124.0, "LC-ωPBE-D3(BJ)": -105.2, "ωB97M-V in C-PCM": -102.6}, "energy_without_thermal_terms_by_ωB97M-V_kJ_per_mol": -192.4, "note": "By ωB97M-V, with the thermal terms, it lies under a neighbouring minimum, and so is no barrier from that side.", "centre": "Sn6", "centre's_charge": 1.94, "centre's_neighbours": [{"atoms": "Sn6–O5", "group": "OH₂(In), which leaves", "length_ang": 2.354, "bond_order": 0.24, "charge": -0.74, "hydrogen_bonds_accepted": 0}, {"atoms": "Sn6–O7", "group": "OH", "length_ang": 2.06, "bond_order": 0.52, "charge": -0.88, "hydrogen_bonds_accepted": 1, "angle_from_the_leaving_atom": 91}, {"atoms": "Sn6–O8", "group": "OH", "length_ang": 2.03, "bond_order": 0.6, "charge": -0.97, "hydrogen_bonds_accepted": 0, "angle_from_the_leaving_atom": 176}, {"atoms": "Sn6–O9", "group": "OH", "length_ang": 2.034, "bond_order": 0.59, "charge": -0.96, "hydrogen_bonds_accepted": 0, "angle_from_the_leaving_atom": 82}, {"atoms": "Sn6–O13", "group": "O(P)", "length_ang": 2.12, "bond_order": 0.43, "charge": -1.02, "hydrogen_bonds_accepted": 0, "angle_from_the_leaving_atom": 82}, {"atoms": "Sn6–O17", "group": "OH", "length_ang": 2.062, "bond_order": 0.52, "charge": -0.9, "hydrogen_bonds_accepted": 1, "angle_from_the_leaving_atom": 82}], "other_changing_bonds": [{"atoms": "O5–H25", "length_ang": 1.157, "bond_order": 0.46}, {"atoms": "O10–H25", "length_ang": 1.26, "bond_order": 0.36}]}, {"point": "intermediate 2", "what": "an intermediate with the bond whole, and a new group other than water on the metal", "molecules": "InSnH₁₆PO₁₄", "free_energy_at_25_C_kJ_per_mol": {"ωB97M-V": -106.0, "PBE0-D3(BJ)": -91.1, "r²SCAN-D4": -118.8, "LC-ωPBE-D3(BJ)": -102.2, "ωB97M-V in C-PCM": -100.0}, "energy_without_thermal_terms_by_ωB97M-V_kJ_per_mol": -192.3, "centre": "Sn6", "centre's_charge": 1.95, "centre's_neighbours": [{"atoms": "Sn6–O5", "group": "OH₂(In), which leaves", "length_ang": 2.412, "bond_order": 0.2, "charge": -0.7, "hydrogen_bonds_accepted": 0}, {"atoms": "Sn6–O7", "group": "OH", "length_ang": 2.055, "bond_order": 0.53, "charge": -0.87, "hydrogen_bonds_accepted": 1, "angle_from_the_leaving_atom": 85}, {"atoms": "Sn6–O8", "group": "OH", "length_ang": 2.026, "bond_order": 0.6, "charge": -0.96, "hydrogen_bonds_accepted": 0, "angle_from_the_leaving_atom": 83}, {"atoms": "Sn6–O9", "group": "OH", "length_ang": 2.061, "bond_order": 0.52, "charge": -0.89, "hydrogen_bonds_accepted": 1, "angle_from_the_leaving_atom": 83}, {"atoms": "Sn6–O13", "group": "O(P)", "length_ang": 2.114, "bond_order": 0.44, "charge": -1.02, "hydrogen_bonds_accepted": 0, "angle_from_the_leaving_atom": 81}, {"atoms": "Sn6–O17", "group": "OH", "length_ang": 2.025, "bond_order": 0.61, "charge": -0.97, "hydrogen_bonds_accepted": 0, "angle_from_the_leaving_atom": 176}]}, {"point": "saddle 3", "what": "Between the two ends of its descents, Sn6–O5 breaks.", "unstable_mode_per_cm": "140i", "that_mode_mostly_changes": ["O5–Sn6"], "free_energy_at_25_C_kJ_per_mol": {"ωB97M-V": -91.8, "PBE0-D3(BJ)": -77.1, "r²SCAN-D4": -102.8, "LC-ωPBE-D3(BJ)": -87.6, "ωB97M-V in C-PCM": -98.1}, "energy_without_thermal_terms_by_ωB97M-V_kJ_per_mol": -181.7, "centre": "Sn6", "centre's_charge": 1.95, "centre's_neighbours": [{"atoms": "Sn6–O5", "group": "OH₂(In), which leaves", "length_ang": 2.864, "bond_order": 0.07, "charge": -0.73, "hydrogen_bonds_accepted": 0}, {"atoms": "Sn6–O7", "group": "OH", "length_ang": 2.041, "bond_order": 0.56, "charge": -0.88, "hydrogen_bonds_accepted": 1, "angle_from_the_leaving_atom": 87}, {"atoms": "Sn6–O8", "group": "OH", "length_ang": 2.056, "bond_order": 0.54, "charge": -0.89, "hydrogen_bonds_accepted": 1, "angle_from_the_leaving_atom": 85}, {"atoms": "Sn6–O9", "group": "OH", "length_ang": 2.036, "bond_order": 0.58, "charge": -0.93, "hydrogen_bonds_accepted": 1, "angle_from_the_leaving_atom": 63}, {"atoms": "Sn6–O13", "group": "O(P)", "length_ang": 2.092, "bond_order": 0.47, "charge": -1.02, "hydrogen_bonds_accepted": 0, "angle_from_the_leaving_atom": 75}, {"atoms": "Sn6–O17", "group": "OH", "length_ang": 2.002, "bond_order": 0.66, "charge": -0.94, "hydrogen_bonds_accepted": 0, "angle_from_the_leaving_atom": 165}]}, {"point": "the products' complex", "molecules": "SnH₅PO₈²⁻ + InH₁₁O₆²⁺", "free_energy_at_25_C_kJ_per_mol": {"ωB97M-V": -105.6, "PBE0-D3(BJ)": -92.4, "r²SCAN-D4": -116.1, "LC-ωPBE-D3(BJ)": -101.0, "ωB97M-V in C-PCM": -109.8}, "energy_without_thermal_terms_by_ωB97M-V_kJ_per_mol": -198.6, "centre": "Sn6", "centre's_charge": 1.98, "centre's_neighbours": [{"atoms": "Sn6–O5", "group": "OH₂(In), which leaves", "length_ang": 3.886, "bond_order": 0, "charge": -0.75, "hydrogen_bonds_accepted": 0}, {"atoms": "Sn6–O7", "group": "OH", "length_ang": 2.005, "bond_order": 0.66, "charge": -0.94, "hydrogen_bonds_accepted": 0}, {"atoms": "Sn6–O8", "group": "OH", "length_ang": 2.03, "bond_order": 0.58, "charge": -0.89, "hydrogen_bonds_accepted": 1}, {"atoms": "Sn6–O9", "group": "OH", "length_ang": 2.073, "bond_order": 0.5, "charge": -0.86, "hydrogen_bonds_accepted": 2}, {"atoms": "Sn6–O13", "group": "O(P)", "length_ang": 2.043, "bond_order": 0.5, "charge": -1.01, "hydrogen_bonds_accepted": 0}, {"atoms": "Sn6–O17", "group": "OH", "length_ang": 2.038, "bond_order": 0.6, "charge": -0.96, "hydrogen_bonds_accepted": 0}]}], "barrier": {"at_25_C_kJ_per_mol": {"ωB97M-V": 62.9, "PBE0-D3(BJ)": 60.4, "r²SCAN-D4": 60.5, "LC-ωPBE-D3(BJ)": 62.5, "ωB97M-V in C-PCM": 73.4}, "range_over_the_methods_kJ_per_mol": 13.0, "that_range_as_percent_of_ωB97M-V's_barrier": 21, "by_ωB97M-V_it_runs": "from intermediate 4, a side well that is reached more easily than that top, to saddle 3", "its_parts_by_ωB97M-V_kJ_per_mol": {"energy_in_a_vacuum": 98.2, "the_continuum": -38.9, "zero_point_energy": 0.5, "thermal_enthalpy": -3.2, "minus_T_times_entropy": 6.3}, "the_same_rise_by_the_structures'_B3LYP-D4_kJ_per_mol": 58.7}, "rates": [{"celsius": 25, "barrier_by_ωB97M-V_kJ_per_mol": 62.9, "log10_of_the_rate_per_second_with_1_mol_per_L_of_etchant": {"ωB97M-V": 1.8, "PBE0-D3(BJ)": 2.2, "r²SCAN-D4": 2.2, "LC-ωPBE-D3(BJ)": 1.9, "ωB97M-V in C-PCM": -0.1}}, {"celsius": 80, "barrier_by_ωB97M-V_kJ_per_mol": 64.1, "log10_of_the_rate_per_second_with_1_mol_per_L_of_etchant": {"ωB97M-V": 3.4, "PBE0-D3(BJ)": 3.8, "r²SCAN-D4": 3.7, "LC-ωPBE-D3(BJ)": 3.5, "ωB97M-V in C-PCM": 1.8}}, {"celsius": 160, "barrier_by_ωB97M-V_kJ_per_mol": 65.9, "log10_of_the_rate_per_second_with_1_mol_per_L_of_etchant": {"ωB97M-V": 5.0, "PBE0-D3(BJ)": 5.3, "r²SCAN-D4": 5.3, "LC-ωPBE-D3(BJ)": 5.1, "ωB97M-V in C-PCM": 3.7}}], "another_path": {"mechanism": "binding first: the metal takes a new group, beside its waters or in place of one, and the bond breaks afterwards", "points": ["the reactants' complex", {"point": "saddle 4", "what": "Between the two ends of its descents, Sn6–O13 forms.", "unstable_mode_per_cm": "80i", "that_mode_mostly_changes": ["Sn6–O13"], "free_energy_at_25_C_kJ_per_mol": {"ωB97M-V": -96.9, "PBE0-D3(BJ)": -81.3, "r²SCAN-D4": -105.2, "LC-ωPBE-D3(BJ)": -91.3, "ωB97M-V in C-PCM": -105.1}, "energy_without_thermal_terms_by_ωB97M-V_kJ_per_mol": -186.2, "centre": "Sn6", "centre's_charge": 1.97, "centre's_neighbours": [{"atoms": "Sn6–O5", "group": "OH(In), which leaves", "length_ang": 2.104, "bond_order": 0.46, "charge": -0.88, "hydrogen_bonds_accepted": 0}, {"atoms": "Sn6–O7", "group": "OH", "length_ang": 2.024, "bond_order": 0.63, "charge": -0.95, "hydrogen_bonds_accepted": 0, "angle_from_the_leaving_atom": 169}, {"atoms": "Sn6–O8", "group": "OH", "length_ang": 2.02, "bond_order": 0.59, "charge": -0.88, "hydrogen_bonds_accepted": 1, "angle_from_the_leaving_atom": 88}, {"atoms": "Sn6–O9", "group": "OH", "length_ang": 2.015, "bond_order": 0.63, "charge": -0.93, "hydrogen_bonds_accepted": 0, "angle_from_the_leaving_atom": 89}, {"atoms": "Sn6–O13", "group": "OH(P)", "length_ang": 3.053, "bond_order": 0.06, "charge": -0.86, "hydrogen_bonds_accepted": 0, "angle_from_the_leaving_atom": 81}, {"atoms": "Sn6–O17", "group": "OH", "length_ang": 2.057, "bond_order": 0.52, "charge": -0.84, "hydrogen_bonds_accepted": 2, "angle_from_the_leaving_atom": 85}]}, {"point": "intermediate 3", "what": "an intermediate with the bond whole, and a new group other than water on the metal", "molecules": "InSnH₁₆PO₁₄", "free_energy_at_25_C_kJ_per_mol": {"ωB97M-V": -106.4, "PBE0-D3(BJ)": -89.1, "r²SCAN-D4": -116.3, "LC-ωPBE-D3(BJ)": -100.7, "ωB97M-V in C-PCM": -116.4}, "energy_without_thermal_terms_by_ωB97M-V_kJ_per_mol": -192.8, "centre": "Sn6", "centre's_charge": 1.95, "centre's_neighbours": [{"atoms": "Sn6–O5", "group": "OH(In), which leaves", "length_ang": 2.104, "bond_order": 0.45, "charge": -0.87, "hydrogen_bonds_accepted": 0}, {"atoms": "Sn6–O7", "group": "OH", "length_ang": 2.024, "bond_order": 0.62, "charge": -0.95, "hydrogen_bonds_accepted": 0, "angle_from_the_leaving_atom": 168}, {"atoms": "Sn6–O8", "group": "OH", "length_ang": 2.044, "bond_order": 0.55, "charge": -0.89, "hydrogen_bonds_accepted": 1, "angle_from_the_leaving_atom": 90}, {"atoms": "Sn6–O9", "group": "OH", "length_ang": 2.022, "bond_order": 0.61, "charge": -0.95, "hydrogen_bonds_accepted": 0, "angle_from_the_leaving_atom": 90}, {"atoms": "Sn6–O13", "group": "OH(P)", "length_ang": 2.45, "bond_order": 0.19, "charge": -0.82, "hydrogen_bonds_accepted": 0, "angle_from_the_leaving_atom": 81}, {"atoms": "Sn6–O17", "group": "OH", "length_ang": 2.083, "bond_order": 0.47, "charge": -0.83, "hydrogen_bonds_accepted": 2, "angle_from_the_leaving_atom": 86}]}, {"point": "saddle 5", "what": "Between the two ends of its descents, H28 moves from O13 to O15 and H29 moves from O15 to O7.", "unstable_mode_per_cm": "664i", "that_mode_mostly_changes": ["O15–H28", "O13–H28"], "free_energy_at_25_C_kJ_per_mol": {"ωB97M-V": -85.6, "PBE0-D3(BJ)": -82.0, "r²SCAN-D4": -106.2, "LC-ωPBE-D3(BJ)": -87.6, "ωB97M-V in C-PCM": -96.0}, "energy_without_thermal_terms_by_ωB97M-V_kJ_per_mol": -166.9, "centre": "Sn6", "centre's_charge": 1.96, "centre's_neighbours": [{"atoms": "Sn6–O5", "group": "OH(In), which leaves", "length_ang": 2.106, "bond_order": 0.44, "charge": -0.87, "hydrogen_bonds_accepted": 0}, {"atoms": "Sn6–O7", "group": "OH", "length_ang": 2.058, "bond_order": 0.54, "charge": -0.9, "hydrogen_bonds_accepted": 1, "angle_from_the_leaving_atom": 90}, {"atoms": "Sn6–O8", "group": "OH", "length_ang": 2.016, "bond_order": 0.63, "charge": -0.95, "hydrogen_bonds_accepted": 0, "angle_from_the_leaving_atom": 171}, {"atoms": "Sn6–O9", "group": "OH₂", "length_ang": 2.154, "bond_order": 0.4, "charge": -0.75, "hydrogen_bonds_accepted": 0, "angle_from_the_leaving_atom": 90}, {"atoms": "Sn6–O13", "group": "OH(P)", "length_ang": 2.24, "bond_order": 0.32, "charge": -0.9, "hydrogen_bonds_accepted": 0, "angle_from_the_leaving_atom": 83}, {"atoms": "Sn6–O17", "group": "OH", "length_ang": 2.04, "bond_order": 0.56, "charge": -0.89, "hydrogen_bonds_accepted": 1, "angle_from_the_leaving_atom": 86}], "other_changing_bonds": [{"atoms": "O13–H28", "length_ang": 1.192, "bond_order": 0.43}, {"atoms": "O15–H28", "length_ang": 1.226, "bond_order": 0.4}]}, "intermediate 1", "saddle 2", "intermediate 2", "saddle 3", "the products' complex"], "barrier_at_25_C_kJ_per_mol": {"ωB97M-V": 62.9, "PBE0-D3(BJ)": 60.4, "r²SCAN-D4": 60.5, "LC-ωPBE-D3(BJ)": 62.5, "ωB97M-V in C-PCM": 73.4}}, "a_third_path": {"mechanism": "binding first: the metal takes a new group, beside its waters or in place of one, and the bond breaks afterwards", "points": ["the reactants' complex", "saddle 4", "intermediate 3", "saddle 5", "intermediate 1", {"point": "held point 1", "what": "No lower saddle was found for this part, in which Sn6–O5 breaks and H33 moves from O10 to O5. In its place this is the structure relaxed with O5–Sn6 held apart, from which DFT falls to the bonded side when it's let go.", "force_left_on_that_bond_eV_per_ang": 0.06, "free_energy_at_25_C_kJ_per_mol": {"ωB97M-V": -90.9, "PBE0-D3(BJ)": -78.8, "r²SCAN-D4": -101.6, "LC-ωPBE-D3(BJ)": -88.3, "ωB97M-V in C-PCM": -89.7}, "energy_without_thermal_terms_by_ωB97M-V_kJ_per_mol": -179.0, "centre": "Sn6", "centre's_charge": 1.98, "centre's_neighbours": [{"atoms": "Sn6–O5", "group": "OH₂(In), which leaves", "length_ang": 3.648, "bond_order": 0, "charge": -0.74, "hydrogen_bonds_accepted": 0}, {"atoms": "Sn6–O7", "group": "OH", "length_ang": 2.059, "bond_order": 0.53, "charge": -0.88, "hydrogen_bonds_accepted": 1, "angle_from_the_leaving_atom": 96}, {"atoms": "Sn6–O8", "group": "OH", "length_ang": 2.031, "bond_order": 0.58, "charge": -0.88, "hydrogen_bonds_accepted": 1, "angle_from_the_leaving_atom": 61}, {"atoms": "Sn6–O9", "group": "OH", "length_ang": 2.054, "bond_order": 0.55, "charge": -0.91, "hydrogen_bonds_accepted": 1, "angle_from_the_leaving_atom": 74}, {"atoms": "Sn6–O13", "group": "O(P)", "length_ang": 2.037, "bond_order": 0.52, "charge": -1.01, "hydrogen_bonds_accepted": 0, "angle_from_the_leaving_atom": 68}, {"atoms": "Sn6–O17", "group": "OH", "length_ang": 2.001, "bond_order": 0.67, "charge": -0.94, "hydrogen_bonds_accepted": 0, "angle_from_the_leaving_atom": 167}]}, "the products' complex"], "barrier_at_25_C_kJ_per_mol": {"ωB97M-V": 63.8, "PBE0-D3(BJ)": 58.7, "r²SCAN-D4": 61.6, "LC-ωPBE-D3(BJ)": 61.8, "ωB97M-V in C-PCM": 81.8}}, "other_minima": [{"point": "intermediate 4", "what": "an intermediate with the bond whole, and a new group other than water on the metal", "molecules": "InSnH₁₄PO₁₃ + H₂O", "free_energy_at_25_C_kJ_per_mol": {"ωB97M-V": -154.7, "PBE0-D3(BJ)": -137.5, "r²SCAN-D4": -163.3, "LC-ωPBE-D3(BJ)": -150.1, "ωB97M-V in C-PCM": -171.5}, "energy_without_thermal_terms_by_ωB97M-V_kJ_per_mol": -241.0, "centre": "Sn6", "centre's_charge": 1.95, "centre's_neighbours": [{"atoms": "Sn6–O5", "group": "OH(In), which leaves", "length_ang": 2.123, "bond_order": 0.42, "charge": -0.86, "hydrogen_bonds_accepted": 0}, {"atoms": "Sn6–O7", "group": "OH", "length_ang": 2.042, "bond_order": 0.55, "charge": -0.89, "hydrogen_bonds_accepted": 1, "angle_from_the_leaving_atom": 85}, {"atoms": "Sn6–O8", "group": "OH", "length_ang": 2.018, "bond_order": 0.62, "charge": -0.96, "hydrogen_bonds_accepted": 0, "angle_from_the_leaving_atom": 92}, {"atoms": "Sn6–O9", "group": "OH", "length_ang": 2.042, "bond_order": 0.56, "charge": -0.9, "hydrogen_bonds_accepted": 1, "angle_from_the_leaving_atom": 174}, {"atoms": "Sn6–O13", "group": "O(P)", "length_ang": 2.183, "bond_order": 0.37, "charge": -1.04, "hydrogen_bonds_accepted": 0, "angle_from_the_leaving_atom": 85}, {"atoms": "Sn6–O14", "group": "O(P)", "length_ang": 2.197, "bond_order": 0.34, "charge": -1.0, "hydrogen_bonds_accepted": 1, "angle_from_the_leaving_atom": 88}]}], "ways_into_side_wells": [{"from": "intermediate 1", "to": "intermediate 4", "point": "saddle 6", "what": "Between the two ends of its descents, Sn6–O13 forms.", "unstable_mode_per_cm": "75i", "that_mode_mostly_changes": ["Sn6–O13"], "free_energy_at_25_C_kJ_per_mol": {"ωB97M-V": -122.9, "PBE0-D3(BJ)": -102.1, "r²SCAN-D4": -128.4, "LC-ωPBE-D3(BJ)": -114.1, "ωB97M-V in C-PCM": -135.1}, "energy_without_thermal_terms_by_ωB97M-V_kJ_per_mol": -220.9, "centre": "Sn6", "centre's_charge": 1.96, "centre's_neighbours": [{"atoms": "Sn6–O5", "group": "OH(In), which leaves", "length_ang": 2.086, "bond_order": 0.46, "charge": -0.87, "hydrogen_bonds_accepted": 0}, {"atoms": "Sn6–O7", "group": "OH", "length_ang": 2.004, "bond_order": 0.64, "charge": -0.95, "hydrogen_bonds_accepted": 0, "angle_from_the_leaving_atom": 96}, {"atoms": "Sn6–O8", "group": "OH", "length_ang": 2.015, "bond_order": 0.64, "charge": -0.94, "hydrogen_bonds_accepted": 0, "angle_from_the_leaving_atom": 166}, {"atoms": "Sn6–O9", "group": "OH", "length_ang": 2.043, "bond_order": 0.56, "charge": -0.88, "hydrogen_bonds_accepted": 2, "angle_from_the_leaving_atom": 83}, {"atoms": "Sn6–O13", "group": "O(P)", "length_ang": 2.74, "bond_order": 0.11, "charge": -1.05, "hydrogen_bonds_accepted": 1, "angle_from_the_leaving_atom": 81}, {"atoms": "Sn6–O14", "group": "O(P)", "length_ang": 2.1, "bond_order": 0.45, "charge": -1.02, "hydrogen_bonds_accepted": 0, "angle_from_the_leaving_atom": 85}]}], "net_reaction": {"about": "That bond's reaction with the neutral reagent, between separate molecules in the continuum with no explicit water, each at 1 mol/L but for water, which is pure. Against eight measured equilibria, ωB97M-V's net reactions are 28 kJ/mol (109%) too favourable for the four in which HF replaces a borate's OH, and 6 (47%) off on average for the rest.", "smiles": "O=P(O)(O)O + [OH][In]([OH])(<-[OH2])[O][Sn]([OH])([OH])[OH] >> O=P(O)(O)[O][Sn]([OH])([OH])[OH] + [OH][In]([OH])([OH])<-[OH2]", "free_energy_at_25_C_kJ_per_mol": {"ωB97M-V": -5.4, "PBE0-D3(BJ)": -4.5, "r²SCAN-D4": -1.7, "LC-ωPBE-D3(BJ)": -6.5, "CCSD(T)": -2.0, "ωB97M-V in C-PCM": 4.8}, "energy_without_thermal_terms_by_ωB97M-V_kJ_per_mol": 5.8}, "other_saddles_or_held_points": {"about": "These are the structures' own B3LYP-D4 energies, with no thermal terms, above the reactants' complex. None is on the paths above.", "list": [{"between": ["intermediate 4", "an intermediate with the bond whole, and a new group other than water on the metal"], "is_a_saddle": true, "energy_kJ_per_mol": 50.9, "changing_bonds_ang": ["O–H 1.25", "O–H 1.18"]}, {"between": ["the products' complex", "an intermediate with the bond whole, and a new group other than water on the metal"], "is_a_saddle": true, "energy_kJ_per_mol": 60.4, "changing_bonds_ang": ["O–Sn 3.37"]}, {"between": ["the products' complex", "intermediate 4"], "is_a_saddle": true, "energy_kJ_per_mol": 60.9, "changing_bonds_ang": ["O–Sn 3.17"]}]}, "starts_in_the_search": 10897, "series": ["Sn(OH)₃ bound to a metal through O, in which what changes is the group that leaves", "Sn(OH)₃–OIn(OH)₂(H₂O) with each etchant"], "structures_ang": {"the separate cluster": ["O 2.135 0.627 2.503", "In 0.316 -0.018 1.835", "O -1.032 -0.760 3.182", "O 0.867 -1.789 0.595", "O -0.501 1.229 0.406", "Sn -0.664 0.874 -1.496", "O 0.386 2.025 -2.724", "O -2.467 1.193 -2.258", "O -0.155 -1.062 -1.714", "H 2.230 0.404 3.443", "H -1.922 -0.691 2.802", "H 0.567 -1.637 -0.353", "H 1.827 -1.939 0.563", "H 1.318 2.087 -2.452", "H -3.153 0.721 -1.757", "H 0.247 -1.264 -2.576"], "the reactants' complex": ["O 2.433 -2.834 1.718", "In 1.384 -1.472 0.581", "O 0.429 -3.143 -0.552", "O 2.309 0.345 1.535", "O 0.376 -0.133 -0.788", "Sn -1.640 -0.082 -1.343", "O -3.580 -0.219 -1.923", "O -1.285 -1.925 -2.077", "O -2.024 0.217 0.639", "O -0.820 2.398 1.644", "P 0.163 3.201 0.665", "O 1.234 2.246 0.153", "O -0.734 3.639 -0.584", "O 0.611 4.425 1.387", "O 3.018 -1.421 -1.021", "O -0.396 -1.367 1.956", "O -1.222 1.658 -2.283", "H 2.976 -2.363 2.368", "H 0.005 -3.802 0.021", "H 1.925 1.178 1.104", "H 2.117 0.411 2.485", "H -4.065 0.595 -1.713", "H -2.101 -2.360 -2.373", "H -2.974 0.204 0.843", "H -1.254 1.588 1.254", "H -0.290 -2.783 -1.163", "H 0.679 0.788 -0.565", "H 2.957 -0.646 -1.606", "H 3.921 -1.409 -0.661", "H -1.088 -0.758 1.557", "H -0.181 -1.006 2.831", "H -0.916 2.900 -1.241", "H -1.966 1.928 -2.847"], "saddle 1": ["O 3.613 -1.949 -0.328", "In 1.931 -0.772 -0.212", "O 2.560 0.404 1.618", "O 2.954 0.539 -1.770", "O 0.435 0.763 -0.345", "Sn -0.932 1.373 1.076", "O -1.358 -0.652 1.305", "O -0.753 3.332 0.595", "O 0.276 1.340 2.700", "O -1.936 -1.559 -1.119", "P -2.642 -0.319 -1.892", "O -1.661 0.833 -1.890", "O -3.882 0.078 -0.955", "O -3.158 -0.836 -3.189", "O 0.740 -1.836 -1.825", "O 0.790 -2.062 1.218", "O -2.949 1.589 1.076", "H 3.545 -2.665 0.321", "H 1.770 0.758 2.124", "H 2.683 1.472 -1.739", "H 3.925 0.540 -1.723", "H -2.073 -0.813 1.940", "H 0.177 3.561 0.439", "H 0.424 2.236 3.044", "H -1.732 -1.316 -0.164", "H 3.074 -0.127 2.247", "H -0.138 0.683 -1.156", "H -0.234 -1.774 -1.650", "H 0.872 -1.469 -2.715", "H -0.101 -1.600 1.360", "H 0.588 -2.936 0.846", "H -3.615 0.661 -0.185", "H -3.194 2.520 0.951"], "intermediate 1": ["O -3.902 0.112 -1.108", "In -2.054 -0.169 0.182", "O 2.735 -0.755 1.662", "O -1.047 0.624 -1.664", "O -0.098 -0.208 1.128", "Sn 1.599 1.032 0.889", "O 0.331 2.347 -0.076", "O 3.302 2.114 0.731", "O 1.404 1.698 2.793", "O 2.135 -2.346 -0.293", "P 1.840 -1.371 -1.409", "O 2.995 -1.613 -2.512", "O 2.037 0.099 -0.935", "O 0.493 -1.528 -2.100", "O -1.667 -2.173 -0.778", "O -2.138 2.027 0.691", "O -3.302 -0.846 1.675", "H 2.853 -1.122 -3.338", "H 2.450 -1.061 2.539", "H -0.427 -0.094 -1.977", "H -0.460 1.358 -1.349", "H 0.762 3.191 -0.285", "H 3.744 1.920 -0.110", "H 0.577 1.364 3.172", "H -4.532 -0.627 -1.062", "H 2.563 -1.511 1.005", "H 0.136 -1.104 1.419", "H -1.554 -2.884 -0.126", "H -0.796 -2.098 -1.279", "H -2.304 2.176 1.636", "H -1.205 2.357 0.506", "H -3.703 0.232 -2.053", "H -2.766 -1.143 2.426"], "saddle 2": ["O -3.434 0.543 0.977", "In -1.941 -0.065 -0.299", "O -0.453 -0.451 -1.843", "O -3.401 -0.742 -1.892", "O -0.188 0.438 1.032", "Sn 1.766 -0.867 1.181", "O 1.366 -1.733 -0.645", "O 3.526 -1.872 1.277", "O 1.929 0.062 2.982", "O 0.695 2.459 0.068", "P 2.033 2.039 -0.584", "O 1.531 1.526 -2.047", "O 2.588 0.798 0.159", "O 3.044 3.121 -0.739", "O -1.771 2.066 -1.102", "O -1.708 -2.142 0.452", "O 0.432 -2.258 1.915", "H -3.816 -0.231 1.419", "H 0.274 -1.043 -1.409", "H -3.103 -0.575 -2.803", "H -4.279 -0.329 -1.818", "H 2.153 -1.672 -1.209", "H 4.020 -1.611 2.069", "H 2.347 0.930 2.869", "H 0.200 1.461 0.658", "H 0.057 0.359 -2.068", "H -0.489 0.556 1.950", "H -2.441 2.663 -0.730", "H 2.254 1.248 -2.634", "H -1.620 -2.809 -0.248", "H -0.877 -2.232 1.044", "H -0.895 2.433 -0.823", "H 0.203 -2.072 2.839"], "intermediate 2": ["O -3.084 -1.576 -1.108", "In -1.481 -0.334 -1.418", "O 0.061 -1.913 -1.906", "O 0.110 1.048 -1.956", "O -0.680 -0.592 0.732", "Sn 0.680 1.041 1.871", "O 1.593 1.279 0.044", "O -0.477 0.524 3.450", "O -0.766 2.341 1.188", "O 3.124 -2.862 1.978", "P 2.294 -1.851 1.258", "O 3.162 -1.171 0.054", "O 1.881 -0.669 2.187", "O 1.051 -2.373 0.528", "O -2.045 -0.052 -3.597", "O -2.443 1.469 -0.558", "O 1.864 2.305 2.920", "H -2.916 -2.434 -1.525", "H 0.713 -1.611 -2.560", "H -0.230 1.926 -2.196", "H 0.742 1.185 -1.134", "H 2.279 0.596 -0.082", "H -0.017 -0.128 4.001", "H -1.221 2.766 1.932", "H 2.536 2.702 2.344", "H 0.580 -2.159 -1.087", "H -1.421 -0.805 1.326", "H -2.991 -0.184 -3.777", "H -1.817 0.812 -3.981", "H -3.291 1.275 -0.126", "H -1.821 1.843 0.170", "H 4.077 -0.971 0.312", "H -0.046 -1.426 0.717"], "saddle 3": ["O -3.177 -1.925 -1.044", "In -1.716 -0.483 -1.170", "O -0.068 -1.720 -2.119", "O -0.449 1.190 -1.791", "O -0.586 -1.019 0.645", "Sn 0.921 1.142 1.768", "O 1.417 1.649 -0.146", "O -0.800 2.239 1.519", "O -0.195 0.039 3.065", "O 1.599 -2.191 -0.072", "P 2.721 -1.260 0.371", "O 3.868 -2.254 0.914", "O 2.274 -0.448 1.636", "O 3.271 -0.344 -0.690", "O -2.750 0.104 -3.109", "O -2.673 1.071 0.122", "O 2.123 2.271 2.903", "H -3.033 -2.441 -0.236", "H 0.356 -1.272 -2.870", "H -0.948 2.016 -1.899", "H 0.313 1.396 -1.121", "H 2.171 1.093 -0.458", "H -0.617 3.027 0.982", "H 0.368 -0.602 3.529", "H 1.623 2.974 3.348", "H 0.664 -1.915 -1.463", "H -0.814 -0.937 1.599", "H -2.161 0.389 -3.829", "H -3.307 -0.600 -3.483", "H -3.336 0.698 0.727", "H -1.971 1.524 0.705", "H 4.697 -1.801 1.145", "H 0.216 -1.613 0.521"], "the products' complex": ["O -3.464 -1.441 -1.399", "In -1.520 -0.246 -1.569", "O -0.236 -1.950 -2.320", "O 0.338 0.924 -1.626", "O -1.228 -1.227 0.395", "Sn 1.151 1.420 1.957", "O 0.898 1.822 3.905", "O 0.722 2.610 0.370", "O -0.858 0.911 1.884", "O 1.152 -2.363 -0.085", "P 2.155 -1.276 0.270", "O 3.538 -1.965 0.728", "O 1.626 -0.521 1.537", "O 2.520 -0.335 -0.846", "O -2.308 0.367 -3.368", "O -2.303 1.445 -0.286", "O 3.100 2.004 2.051", "H -3.405 -2.218 -0.818", "H 0.373 -2.229 -1.573", "H 0.380 1.641 -0.926", "H 1.172 0.394 -1.440", "H 1.738 2.099 4.305", "H 1.505 3.128 0.121", "H -1.266 0.916 2.763", "H 3.569 1.769 1.235", "H -0.740 -2.740 -2.575", "H -0.384 -1.756 0.361", "H -3.813 -1.764 -2.246", "H -1.672 0.953 -3.806", "H -3.255 1.388 -0.101", "H -1.840 1.399 0.603", "H 3.430 -2.644 1.416", "H -1.076 -0.514 1.085"], "saddle 4": ["O 2.516 -2.666 1.781", "In 1.348 -1.392 0.659", "O 0.490 -3.007 -0.632", "O 2.035 0.462 1.761", "O 0.378 -0.046 -0.722", "Sn -1.633 0.062 -1.330", "O -3.590 0.446 -1.673", "O -1.532 -1.898 -1.811", "O -1.055 1.182 -2.902", "O -0.933 2.374 1.771", "P -0.135 3.154 0.634", "O 1.117 2.391 0.238", "O -1.192 2.990 -0.588", "O 0.034 4.574 1.046", "O 3.101 -1.239 -0.801", "O -0.480 -1.456 1.952", "O -2.032 0.204 0.683", "H 2.042 -2.913 2.589", "H 0.245 -3.802 -0.132", "H 2.998 0.505 1.871", "H 1.761 1.290 1.260", "H -3.741 0.648 -2.610", "H -2.403 -2.325 -1.840", "H -0.096 1.105 -3.032", "H -1.342 1.519 1.439", "H -0.348 -2.680 -1.094", "H 0.708 0.868 -0.524", "H 3.035 -0.476 -1.400", "H 3.973 -1.167 -0.377", "H -1.166 -0.832 1.554", "H -0.314 -1.141 2.855", "H -0.800 3.037 -1.478", "H -2.988 0.228 0.856"], "intermediate 3": ["O 2.527 -2.731 1.682", "In 1.368 -1.400 0.618", "O 0.494 -2.898 -0.787", "O 1.976 0.401 1.854", "O 0.440 0.024 -0.713", "Sn -1.575 0.236 -1.282", "O -3.499 0.790 -1.582", "O -1.675 -1.777 -1.622", "O -1.006 0.857 -3.121", "O -1.023 2.405 1.734", "P -0.199 3.094 0.573", "O 1.160 2.451 0.414", "O -1.102 2.574 -0.719", "O -0.265 4.574 0.675", "O 3.166 -1.136 -0.772", "O -0.471 -1.547 1.885", "O -1.993 0.208 0.759", "H 2.038 -3.025 2.465", "H 0.319 -3.755 -0.367", "H 2.932 0.453 2.013", "H 1.715 1.257 1.397", "H -3.671 0.925 -2.526", "H -2.483 -2.168 -1.255", "H -0.051 0.731 -3.237", "H -1.413 1.504 1.466", "H -0.400 -2.546 -1.127", "H 0.823 0.909 -0.516", "H 3.131 -0.321 -1.301", "H 4.024 -1.119 -0.316", "H -1.147 -0.882 1.527", "H -0.304 -1.298 2.808", "H -0.885 3.034 -1.550", "H -2.949 0.177 0.924"], "saddle 5": ["O -1.684 0.105 -2.558", "In 0.162 1.058 -2.463", "O 1.114 -0.808 -3.341", "O 1.220 2.234 -3.749", "O 0.952 0.347 -0.593", "Sn 0.386 -1.424 0.396", "O 2.175 -1.434 1.412", "O -0.367 -2.948 1.480", "O -1.609 -1.233 -0.393", "O -1.768 1.447 3.447", "P -1.495 1.114 1.901", "O -0.976 2.389 1.303", "O -0.330 0.011 1.960", "O -2.690 0.462 1.264", "O 1.609 0.122 3.370", "O -0.687 2.777 -1.266", "O 0.989 -2.403 -1.289", "H -1.736 -0.464 -3.342", "H 2.044 -0.689 -3.590", "H 1.058 3.165 -3.535", "H -2.160 -0.656 0.224", "H 2.895 -1.107 0.849", "H 0.325 -3.324 2.047", "H -1.663 -0.752 -1.310", "H -2.175 0.715 3.943", "H 1.101 -1.504 -2.604", "H 1.056 1.075 0.042", "H 0.551 0.151 2.750", "H 2.059 -0.528 2.728", "H -1.539 3.094 -1.605", "H -0.823 2.596 -0.280", "H 1.487 -0.347 4.213", "H 0.517 -3.242 -1.411"], "held point 1": ["O -3.380 -1.568 -1.099", "In -1.677 -0.413 -1.199", "O -0.269 -1.850 -2.242", "O -0.041 0.953 -1.710", "O -0.916 -1.382 0.674", "Sn 1.340 1.302 1.681", "O 0.965 2.511 0.056", "O -0.636 1.459 2.123", "O 1.615 -0.197 3.058", "O 1.345 -2.244 -0.194", "P 2.589 -1.423 0.156", "O 3.063 -1.844 1.631", "O 2.183 0.094 0.275", "O 3.737 -1.594 -0.789", "O -2.491 0.556 -3.106", "O -2.274 1.291 0.096", "O 2.602 2.544 2.614", "H -3.991 -1.335 -1.814", "H 0.450 -2.075 -1.572", "H 0.374 3.244 0.290", "H 0.740 0.495 -2.059", "H 0.314 1.607 -1.004", "H -0.885 0.835 2.825", "H 1.933 0.147 3.908", "H 2.678 3.381 2.127", "H -0.700 -2.689 -2.473", "H -1.493 -2.112 0.949", "H -1.806 0.864 -3.723", "H -3.085 -0.011 -3.626", "H -3.176 1.194 0.444", "H -1.663 1.364 0.905", "H 2.562 -1.318 2.327", "H -0.008 -1.788 0.471"], "intermediate 4": ["O -0.453 3.904 1.903", "In -0.675 2.083 0.964", "O -0.594 0.809 2.810", "O -0.678 2.824 -1.152", "O -1.348 0.271 0.005", "Sn -0.335 -1.018 -1.343", "O 0.017 0.682 -2.418", "O -2.072 -1.692 -2.117", "O 0.800 -2.244 -2.517", "O 2.100 -3.020 1.047", "P 1.013 -1.874 1.004", "O 0.865 -1.331 2.394", "O -0.289 -2.411 0.338", "O 1.442 -0.802 -0.069", "O 2.370 -4.036 -1.334", "O 1.520 1.691 0.658", "O -2.918 2.415 1.258", "H 0.489 4.124 1.961", "H 2.239 -3.468 0.144", "H -0.060 3.560 -1.290", "H -0.354 2.055 -1.733", "H 0.863 0.648 -2.892", "H -2.826 -1.200 -1.756", "H 0.287 -2.581 -3.267", "H -3.468 2.046 0.547", "H -0.219 1.278 3.573", "H -1.878 -0.252 0.628", "H 1.955 -4.910 -1.397", "H 1.759 -3.415 -1.830", "H 1.615 0.723 0.401", "H 2.027 1.805 1.478", "H -0.025 -0.016 2.672", "H -3.170 3.351 1.329"], "saddle 6": ["O 1.320 3.425 1.577", "In 0.691 1.565 0.968", "O 2.834 0.817 1.177", "O -1.413 2.110 0.390", "O 0.405 -0.559 0.697", "Sn 0.878 -1.835 -0.884", "O 1.335 -3.423 0.250", "O 1.252 -2.652 -2.687", "O 2.530 -0.643 -1.044", "O -2.709 -1.125 -2.925", "P -1.778 -0.720 -1.681", "O -2.614 0.021 -0.658", "O -0.589 0.022 -2.264", "O -1.200 -2.056 -1.090", "O -2.057 -0.698 1.942", "O 1.108 1.731 -1.240", "O -0.225 1.055 3.007", "H 0.549 3.984 1.756", "H -3.605 -1.409 -2.676", "H -1.442 2.846 -0.241", "H -1.901 1.345 -0.047", "H 1.232 -3.216 1.192", "H 0.483 -3.158 -2.994", "H 3.167 -0.981 -1.693", "H -0.563 1.842 3.465", "H 3.496 1.523 1.093", "H -0.423 -0.844 1.147", "H -2.493 -1.504 2.254", "H -2.432 -0.500 1.049", "H 1.856 1.108 -1.394", "H 0.353 1.241 -1.680", "H 2.960 0.218 0.390", "H -1.005 0.470 2.846"]}, "run_times": ["search by a learned potential (OrbMol-v2) plus a model of solvation (33 atoms): 853 s on 32 vCPUs (AMD EPYC).", "convergence of saddles, with the descents to their ends, by B3LYP-D4 in C-PCM water, in PySCF, 14 runs (33 atoms): 472 to 3,683 s each on 16 vCPUs (AMD EPYC, Intel Xeon).", "relaxation of the lowest candidates by B3LYP-D4 in C-PCM water, in PySCF, 12 runs (33 atoms): 86 to 1,214 s each on 16 vCPUs (AMD EPYC, Intel Xeon).", "search by a learned potential (OrbMol-v2) plus a model of solvation, 7 runs (14 to 33 atoms): 163 to 2,694 s each on 16 vCPUs (AMD EPYC, Intel Xeon).", "vibrations by B3LYP-D4 in C-PCM water, in PySCF, 28 runs (33 atoms): 776 to 1,583 s each on 32 vCPUs (AMD EPYC, Intel Xeon).", "def2-TZVPD single points in PySCF, in four functionals in SMD water, and in ωB97M-V also in C-PCM and a vacuum, 25 runs (33 atoms): 726 to 1,663 s each on 16 vCPUs (AMD EPYC, Intel Xeon).", "relaxation of the lowest candidates by B3LYP-D4 in C-PCM water, in PySCF, 2 runs (14 to 16 atoms): 271 to 409 s each on 8 vCPUs (AMD EPYC, Intel Xeon).", "vibrations by B3LYP-D4 in C-PCM water, in PySCF, 4 runs (14 to 17 atoms): 212 to 333 s each on 16 vCPUs (AMD EPYC, Intel Xeon).", "relaxation of the lowest candidates by B3LYP-D4 in C-PCM water, in PySCF, 4 runs (8 to 17 atoms): 66 to 276 s each on 4 vCPUs (AMD EPYC, Intel Xeon).", "def2-TZVPD single points in PySCF, in four functionals in SMD water, and in ωB97M-V also in C-PCM and a vacuum, 6 runs (8 to 17 atoms): 117 to 436 s each on 4 vCPUs (AMD EPYC, Intel Xeon).", "search by a learned potential (OrbMol-v2) plus a model of solvation, 2 runs (8 to 10 atoms): 161 to 211 s each on 4 vCPUs (AMD EPYC).", "vibrations by B3LYP-D4 in C-PCM water, in PySCF, 2 runs (8 to 10 atoms): 79 to 196 s each on 4 vCPUs (AMD EPYC)."]}